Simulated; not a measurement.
{"formula": "SiO2", "space_group": "I-42d", "property": "surface energy and band edges", "of": {"face": "(1 0 0)", "termination": "half a plane of O, with O at 0.76 Å beneath it as cut"}, "method": {"name": "r²SCAN on a slab", "program": "dft"}, "notes": ["The cut leaves half of one plane on each side, and a face that ends in a whole plane can have very different values.", "The cut breaks 5.5 Si–O (1.61 Å) bonds per nm², for the two new faces together.", "The slab is bare and stoichiometric. A learned potential (PET-OMat) chose its cut and starting positions, from which r²SCAN relaxed it, with its middle held.", "The remaining notes are on the crystal's structure and ground state.", "A real form can lie above another if it is made at high pressure or temperature. DFT can also misrank two forms, as r²SCAN puts rutile above anatase, and hcp Co above bcc.", "The gap in r²SCAN is typically 20 to 30% too narrow, by our tests."], "caution": "Some of these results are doubtful; see the notes after them.", "values": {"surface_energy_J_per_m2": null, "ionisation_energy_eV": null, "electron_affinity_eV": null}, "structure": {"cell": {"a": 4.951, "c": 7.315}, "sites": [["Si", "4a", 0, 0, 0], ["O", "8d", 0.0972, 0.25, 0.125]], "relaxed_in": "r²SCAN", "starting_structure": "a calculated one from the Materials Project", "slab": {"atoms": 96, "thickness_A": 19.8, "surface_cell": {"a": 7.31, "b": 9.9, "gamma": 90.0}}}, "ground_state": {"method": "r²SCAN", "program": "dft", "energy_above_hull_meV_per_atom": 6, "magnetic_order": "none"}, "notes_on_the_results": {"notes": ["More than 3.5 Å below the face, neighbouring atoms move 0.8 Å against each other as the slab relaxes, so it may no longer be a piece of this crystal. So its figures are unreliable, and none is given as a value.", "The remaining notes are on the crystal's structure and ground state.", "The crystal lies 6 meV per atom above another structure of this formula, a measured one (COD 9005017) in space group P3_221."], "on_the_method": {"known_error": "None applies, since it gives no value."}}, "run_times": {"this_property": ["The learned potential PET-OMat, first guess at the structure, which DFT may not use (6 atoms): 8 s on 4 vCPUs (AMD EPYC).", "The learned potential PET-OMat, screening and relaxations of candidate slabs, 3 runs (at most 128 atoms): from 75 s (1 face) to 10 min (13 faces) on 16 vCPUs, summing to 13 min.", "r²SCAN relaxation in a fixed cell, 5 runs (cell with vacuum): from 17 s (24 atoms, 16 k-points, 7 steps) to 1.7 min (48 atoms, 8 k-points, 31 steps) on 16 vCPUs (AMD EPYC), summing to 4.5 min.", "r²SCAN single point, 4 runs (cell with vacuum): from 14 s (36 atoms, 16 k-points) to 30 s (96 atoms, 9 k-points) on 16 vCPUs (AMD EPYC), summing to 82 s.", "r²SCAN single point, 5 runs: from 4 s (6 atoms, 112 k-points) to 16 s (24 atoms, 16 k-points, cell with vacuum) on 4 vCPUs (AMD EPYC), summing to 51 s.", "r²SCAN single point with band energies, 2 runs (cell with vacuum): 33 s (36 atoms, 16 k-points, bands at 38 k-points) and 73 s (96 atoms, 9 k-points, bands at 14 k-points) on 16 vCPUs (AMD EPYC).", "r²SCAN single point with band energies (6 atoms, 75 k-points, bands at 1 k-point): 4 s on 4 vCPUs (AMD EPYC).", "HSE06 single point (6 atoms, 75 k-points): 5 s on 16 vCPUs (AMD EPYC).", "HSE06 single point (24 atoms, 9 k-points, cell with vacuum): 67 s on 16 vCPUs (AMD EPYC).", "Together these used 5.8 vCPU-hours.", "These runs were for 3 cuts of its faces together."]}}